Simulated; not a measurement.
{"title": "Selective deposition: HfCl₄ [hafnium tetrachloride] on a layer of the inhibitor toluidine [p-toluidine] on bare Ru(0001)", "layer": {"each_molecule_binds_by": "toluidine → C₇H₈N* + ½ H₂", "molecules_in_the_full_cell": 3, "molecules_per_nm2": 1.9, "note": "The layer is taken as given here, whether or not it would form and last at a process's temperature."}, "notation": "A star marks what is bound to the surface, and an inhibitor's group is written as its formula in square brackets.", "series": [{"series": "Selective deposition: HfCl₄ [hafnium tetrachloride] on a layer of toluidine [p-toluidine] on each surface", "what_changes": "the surface"}, {"series": "Selective deposition: each precursor on a layer of toluidine [p-toluidine] on bare Ru(0001)", "what_changes": "the precursor"}, {"series": "Selective deposition: HfCl₄ [hafnium tetrachloride] on a layer of each inhibitor on bare Ru(0001)", "what_changes": "the inhibitor"}], "method": {"slab": "The slab was cut from the bulk crystal, with 4 atomic layers. The lowest 2 are held at the bulk's places. Its pattern was then repeated in a wider cell. Learned potentials proposed the layer's packing. For this record DFT relaxed all but the 50 held atoms of the slab's 148 (Ru₁₀₀C₂₁H₂₄N₃), in a periodic cell of 13.49 by 13.49 Å at 120° (1.57 nm²) that is 27.5 Å high. Those atoms and that height are the full layer's.", "dft": "Plane-wave PAW DFT, with a cutoff of 510 eV (around which the plane waves fade out), a 2×2 mesh of k-points shifted from Γ by 0.5 and 0.5 of a step, Gaussian smearing of 0.2 eV and a dipole correction. Each gas is one molecule in a box, at the same cutoff. Structures were converged on r²SCAN+rVV10's own forces, to 0.05 eV/Å, or at worst 0.1, unless a doubt says otherwise, by our optimiser, in which a learned potential only chooses the next point. Each energy is then a single point with a search for lower electronic states, magnetic ones included. The values in optB88-vdW and rev-vdW-DF2 are such single points on r²SCAN+rVV10's structures, and not those methods' own minima or saddles.", "search": "The structures were proposed by the potential PET-MAD (PET-MAD-S 1.6, learned from r²SCAN without spin), with D3(BJ) added. For binding, the whole precursor was dropped on the layer from up to 32 starts, and the lowest were briefly annealed with the layer. A reaction's own start counts as bound too, unless the potential's way in to it has a hump that would hinder it. A lower start behind such a hump is noted, or listed as a reaction if it binds by over 1.8 eV. Each search's energies count from the lowest, in DFT, of a few forms of the layer alone, among them any lower one that it had itself made. These reactions were searched, unless a note says otherwise: the sort that is fastest on the clean face and up to two others, at the roomiest places that the layer leaves, and the likeliest of a few sorts of attack on the inhibitor. For each, the precursor was lowered into the layer from up to 32 starts, held with its bonds half made, and annealed. The lowest structures were climbed to saddles, or scanned along those bonds. Where the top was low, the precursor was also drawn back out by stages, to look for a higher point on its way in. DFT then converged the best path's top and its products, but didn't follow the path between them. A saddle has a negative curvature in DFT along the reacting bonds, and may have soft unstable motions besides. Where none was reached, the top is a structure that springs held, without the springs' energy, which can lie above or below the true saddle. Where the way in has a top too, the values are for the one whose free energy at 500 K is estimated to be higher, and each rate takes whichever is higher by its own method and temperature. A second learned potential also annealed some of the best structures, and its structure is used where DFT found that clearly lower. A lower pose or path, or another reaction altogether, may exist.", "warnings": "The optimiser's points go through the program's interface for dynamics, which can warn of a trajectory's energy whenever the search jumps to an unrelated structure. A real change of electronic state at a given structure shows against its single point, and is then listed as a doubt.", "states": "All of these are r²SCAN+rVV10's, unless a key names another method. An atom's number is its place in the cell, and a bonded neighbour is any atom within about 1.3 times the sum of the covalent radii, which at a saddle can be a mere contact. Energies count from the surface before the step, with any arriving gas far away. The dipole is the whole cell's, and is positive where its positive end is on top. The room above a site is the mean distance to the inhibitors' nearest heavy atom from points 1.5, 3 and 4.5 Å above it, each counted up to 6 Å. Positions are those of the precursor and the atoms that hold it, with the vacuum along +z.", "rates": "Rates are by transition-state theory, from each named method's energies on r²SCAN+rVV10's structures, with a value for each temperature. The spread is the range of the methods' logarithms. rev-vdW-DF2 and optB88-vdW are close kin, so their agreement shows little. Gases are ideal, with their translation, rigid rotation, symmetry number and spin. Vibrations from the clean face are r²SCAN+rVV10's harmonic ones for the same sort of state without the inhibitor, so they leave out any entropy that crowding takes. Estimated vibrations come from a rule of ours, which turns a gas's rigid motions into soft vibrations and is fitted to calculated ones, so their prefactors are only typical ones. On 919 calculated states, most of them outside that fit, it misses the free energy's thermal part by 12% on average (about 13-fold in a rate at 280 °C), and by far more with bulky ligands, so it's shifted to match a like calculated state where there is one. Every site is taken to cover 0.2 nm², to match the calculated one, to ignore its neighbours and to trap each molecule that strikes it while it's empty. Desorption follows from that by detailed balance. “At once” marks a constant over kT/h, about 10¹³ s⁻¹, where this theory fails and no spread is given. A reaction's rate is how fast an unreacted site is converted for good, if that were its only reaction. A product can fall back until its by-product leaves, or until a further step uses it up, which is assumed to take a second. Only the time that a site spends unreacted is counted, so a rate can exceed that step's. A reaction with no barrier, whose product lies below the bound molecule, is taken straight from the gas, with no wait as that molecule, so its rate is an upper limit. The rate includes the wait for a molecule, so it can't exceed the collisions, and methods that all reach that limit may still differ on the barrier. Tunnelling, other conformers and a weakly bound molecule's free gliding are left out, so the spread isn't the whole error. These are single steps on an ideal face, and not rates of growth."}, "known_errors": ["This method's transition states missed our check against measurements: r²SCAN+rVV10 put 18 of 19, mostly of small molecules on silicon and metals, lower against the gas than experiments do, and was off by 0.38 eV on average (76% of their mean size, or 3.7 decades in a rate at 250 °C), and rev-vdW-DF2 by 0.30 eV (59%). A second check judged r²SCAN+rVV10's mean errors by pass marks that we fixed beforehand. Its measurements are mostly of small molecules, and its desorptions mostly of weakly bound ones, near 200 K. The 55 free-energy barriers to desorption from metals were 22% off, mostly too high, which passes, but is no better than guessing one value for all (rev-vdW-DF2 was 30% off, mostly too low, and misses). Without Au and Ag r²SCAN+rVV10's error is 32%, which would miss. The 31 on bare oxides and graphite were 18% off, which passes (rev-vdW-DF2 was 29% off, and misses). The 20 prefactors of desorption were 1.5 decades off, mostly too high, which only just passes, but is no better than guessing one value for all. The 16 free-energy barriers to a first reaction on metals were 26% off, mostly too low, which misses (rev-vdW-DF2 was 26% off, mostly too low, and misses). The 14 free-energy barriers to a layer's decomposition on metals were 51% off, mostly too high, which misses, and is no better than guessing one value for all (rev-vdW-DF2 was 50% off, and misses). The worst was four times too high, in a perfect layer that left its fragments no free site, and 3 more layers gave no value. The 10 chances that a precursor reacts at a collision were 4.2 decades off, too high in 8, which misses, and is no better than guessing one value for all (rev-vdW-DF2 was 4.0 decades off, too high in 8, and misses). About half of those references are our estimates from the dose that saturates a face, whereas the calculation is for its best site. The 12 chances that H₂ or CH₄ reacts at a collision with a metal were 1.6 decades off, too high in 12, which passes (rev-vdW-DF2 was 1.0 decades off, too high in 10, and passes). The 43 full layers' densities were 27% off, which misses. On metals the outcome was right for 42 of 43 molecules that react on heating, and 18 of 27 that leave whole, which misses. Another 5 of its slowest cases hadn't ended. No rate was checked for a precursor of Mo, Ru or Hf, on a native oxide, or for any precursor on a layer.", "The layer is one packing in a small periodic cell, on an ideal slab, and a missing molecule repeats in every cell. A real layer has a range of gaps, and boundaries and dirt, and can spread aside to make room. A co-reactant can also change it, as by hydrolysing a silane's remaining ligands. So these numbers don't say whether a real film grows. No barrier in a layer has been checked against a measurement.", "Forty cases on layers were searched again, from another seed and with twice the effort. In r²SCAN+rVV10, 76 bound states moved by 0.06 eV on average (5% of the binding), and three were lower by 0.2 to 0.9 eV. 126 reactions' tops moved by 0.15 eV (13% of their mean distance from the gas's level): 12 were lower by 0.2 to 1.3 eV, and 14 higher by 0.2 to 1.0. So the fastest rate at 250 °C moved over a hundredfold on 17 of 75 faces. Both searches share their potentials and their rules for sites, and can miss the same path.", "Outside the rates, energies are electronic ones, extrapolated to no smearing, with no zero-point, thermal or entropy terms and no spin–orbit coupling. They hold for this slab and coverage, and the slab's size wasn't varied for this case.", "These are calculated steps on ideal slabs, and no forecast of whether or where a film grows, even where the methods agree. A rule that we built on such steps called 22 of 50 published cases of selective deposition rightly (44%), where always saying “no selectivity” gets 25."], "on_the_full_layer": {"the_layer_alone": {"room_above_the_roomiest_site_Å": 3.1, "work_function_eV": 3.59, "dipole_e_Å": 1.34}, "binding": {"value": {"quantity": "adsorption energy of the whole precursor, which is negative where it binds", "eV": {"r²SCAN+rVV10": -1.13, "optB88-vdW": -1.07, "rev-vdW-DF2": -0.87}, "agreement": "The slab's 3 methods with dispersion agree on the sign, and span 0.26 eV, or 23% of r²SCAN+rVV10's value."}, "held_by": "bonding of its Hf to an inhibitor's N and hydrogen bonding of its Cl to an inhibitor's H", "shortest_distances_Å": {"its Cl to an inhibitor's H": 2.53, "its Hf to an inhibitor's N": 2.29}, "height_of_its_Hf_above_the_undisturbed_layer's_highest_heavy_atom_Å": 1.5, "bader_charge_of_the_bound_molecule_e": -0.13}, "reactions": [{"sort": "scission of its Hf–Cl bond", "equation": "HfCl₄ → HfCl₃* + Cl*", "outcome": "DFT converged a saddle. The top of the way in is no saddle, but a structure with the whole precursor held where its way in between the inhibitors was hardest in the learned potential.", "doubts": ["Some of these results are doubtful; see the notes after them."], "values": [{"quantity": "energy of the saddle, from the layer and the gas apart", "eV": {"r²SCAN+rVV10": -1.02, "optB88-vdW": -1.1, "rev-vdW-DF2": -0.82}, "agreement": "The slab's 3 methods with dispersion agree on the sign, and span 0.28 eV, or 27% of r²SCAN+rVV10's value."}, {"quantity": "barrier, from the bound precursor to the saddle", "eV": {"r²SCAN+rVV10": 0.12, "optB88-vdW": -0.02, "rev-vdW-DF2": 0.06}, "agreement": "The slab's 3 methods with dispersion lie on both sides of zero, and span 0.14 eV, or 117% of r²SCAN+rVV10's value."}, {"quantity": "that top less the same reaction's on the clean face, each from its own reactants apart, in its own cell and at its own best site, which needn't be the same one", "eV": {"r²SCAN+rVV10": 1.8, "optB88-vdW": 1.15, "rev-vdW-DF2": 1.51}, "agreement": "The slab's 3 methods with dispersion agree on the sign, and span 0.65 eV, or 36% of r²SCAN+rVV10's value."}, {"quantity": "reaction energy with all the products on the surface, from the layer and the gas apart", "eV": {"r²SCAN+rVV10": -1.29, "optB88-vdW": -1.41, "rev-vdW-DF2": -1.08}, "agreement": "The slab's 3 methods with dispersion agree on the sign, and span 0.33 eV, or 26% of r²SCAN+rVV10's value."}], "states": [{"state": "the top of the way in", "energy_eV": -1.0, "height_of_its_Hf_above_the_undisturbed_layer's_highest_heavy_atom_Å": 1.2}, {"state": "the reaction's top", "energy_eV": -1.02, "lengths_Å": {"Hf149–Cl151": 3.22, "Hf149–Ru83": 2.75, "Cl151–Ru83": 2.47}, "height_of_its_Hf_above_the_undisturbed_layer's_highest_heavy_atom_Å": -0.7, "bonded_neighbours_Å": {"Ru83": "Cl151 2.47, 9 Ru at 2.64 to 2.82, Hf149 2.75", "Hf149": "N122 2.20, Cl152 2.41, Cl150 2.44, Cl153 2.55, Ru78 2.73, Ru83 2.75, Ru79 2.94", "Cl151": "Ru88 2.46, Ru87 2.47, Ru83 2.47"}, "bader_charges_e": {"Ru83": -0.15, "Hf149": 2.17, "Cl151": -0.52}, "work_function_eV": 4.03, "dipole_e_Å": 0.95}, {"state": "the products on the surface", "energy_eV": -1.29, "lengths_Å": {"Hf149–Cl151": 4.78, "Hf149–Ru83": 3.0, "Cl151–Ru83": 3.65}, "height_of_its_Hf_above_the_undisturbed_layer's_highest_heavy_atom_Å": -0.6, "bonded_neighbours_Å": {"Ru83": "9 Ru at 2.56 to 2.76, Hf149 3.00", "Hf149": "N122 2.21, Cl150 2.35, Cl152 2.42, Cl153 2.58, Ru78 2.69, Ru83 3.00, Ru79 3.05", "Cl151": "Ru88 2.47, Ru87 2.49, Ru92 2.50"}, "bader_charges_e": {"Ru83": -0.17, "Hf149": 2.21, "Cl151": -0.51}, "work_function_eV": 4.13, "dipole_e_Å": 0.87}], "positions_Å": {"the reaction's top": "Ru78 6.81 0.73 12.30; Ru79 4.01 0.83 12.37; Ru82 8.11 3.10 12.38; Ru83 5.37 3.16 12.39; Ru87 6.74 5.49 12.30; Ru88 4.06 5.46 12.29; Ru99 5.44 -1.54 12.32; N122 3.60 0.96 14.52; Hf149 5.70 1.61 14.64; Cl150 6.22 -0.77 14.84; Cl151 5.39 4.79 14.24; Cl152 5.11 2.47 16.81; Cl153 7.94 2.82 14.86"}, "notes_on_the_results": {"doubts": ["Its saddle wasn't followed down to the reactants and the products.", "Its other top is the higher in free energy by rev-vdW-DF2 and optB88-vdW, whose rate counts from that one.", "The search moved inhibitors by up to 3.4 Å across the face, and the energies include that. No barrier to those moves was calculated, so the layer may block more than this shows."]}}], "not_searched": ["No further reaction was searched, since in the learned potential the precursor reacts freely with the face itself."], "rates": {"celsius": [150, 250, 350], "gas_pressure_Pa": 10, "log10_collisions_with_a_site_per_second": [4.2, 4.1, 4.1], "the_whole_molecule": {"vibrations": "estimated", "entropy_of_adsorption_J_per_mol_K_at_250_C_and_1_bar": -186, "desorption": {"log10_prefactor_per_second_at_250_C": 17.6, "arrhenius_activation_energy_eV_at_250_C": {"r²SCAN+rVV10": 1.07, "rev-vdW-DF2": 0.81, "optB88-vdW": 1.01}, "log10_rate_constant_per_second": {"r²SCAN+rVV10": [4.8, 7.3, 8.9], "rev-vdW-DF2": [7.9, 9.8, 11.0], "optB88-vdW": [5.5, 7.8, 9.4], "spread": [3.1, 2.5, 2.1]}}, "log10_share_of_sites_taken_if_it_did_not_react": {"r²SCAN+rVV10": [-0.7, -3.2, -4.8], "rev-vdW-DF2": [-3.7, -5.7, -6.9], "optB88-vdW": [-1.4, -3.7, -5.3], "spread": [3.0, 2.5, 2.1]}}, "reactions": [{"equation": "HfCl₄ → HfCl₃* + Cl*", "note": "By r²SCAN+rVV10 at 150 °C its product mostly falls back, so its rate rests on the assumed further step, and would be higher if that is quicker.", "vibrations": "from the clean face and estimated", "over_its_transition_state_from_the_bound_molecule": {"log10_prefactor_per_second_at_250_C": 13.1, "arrhenius_activation_energy_eV_at_250_C": {"r²SCAN+rVV10": 0.16}, "log10_rate_constant_per_second": {"r²SCAN+rVV10": [11.2, 11.5, 11.8], "rev-vdW-DF2": [10.4, 11.0, 11.4], "optB88-vdW": [9.6, 10.3, 10.8], "spread": [1.6, 1.2, 1.0]}}, "log10_reverse_rate_constant_per_second": {"r²SCAN+rVV10": [9.3, 9.9, 10.3], "rev-vdW-DF2": [7.8, 8.8, 9.4], "optB88-vdW": [5.5, 6.9, 7.9], "spread": [3.8, 3.0, 2.4]}, "log10_rate_of_first_reaching_its_product_per_site_per_second": {"r²SCAN+rVV10": [4.2, 4.1, 4.1], "rev-vdW-DF2": [4.2, 4.1, 3.9], "optB88-vdW": [4.2, 4.1, 4.1], "spread": [0.0, 0.0, 0.2]}, "log10_rate_per_site_per_second": {"r²SCAN+rVV10": [1.1, -1.5, -3.4], "rev-vdW-DF2": [-1.2, -3.5, -5.0], "optB88-vdW": [2.7, -0.3, -2.4], "spread": [3.9, 3.2, 2.6]}}]}}, "on_the_layer_with_one_molecule_missing": {"the_layer_alone": {"room_above_the_roomiest_site_Å": 5.0, "work_function_eV": 3.94, "dipole_e_Å": 1.06}, "binding": {"value": {"quantity": "adsorption energy of the whole precursor, which is negative where it binds", "eV": {"r²SCAN+rVV10": -3.1, "optB88-vdW": -2.64, "rev-vdW-DF2": -2.63}, "agreement": "The slab's 3 methods with dispersion agree on the sign, and span 0.47 eV, or 15% of r²SCAN+rVV10's value."}, "held_by": "bonding of its Hf to the face's Ru, bonding of its Hf to an inhibitor's N, bonding of its Cl to the face's Ru and hydrogen bonding of its Cl to an inhibitor's H", "shortest_distances_Å": {"its Cl to the face's Ru": 2.48, "its Hf to an inhibitor's N": 2.26, "its Hf to the face's Ru": 2.61}, "height_of_its_Hf_above_the_undisturbed_layer's_highest_heavy_atom_Å": -0.5, "bader_charge_of_the_bound_molecule_e": -0.28}, "reactions": [{"sort": "scission of its Hf–Cl bond", "equation": "HfCl₄ → HfCl₃* + Cl*", "outcome": "DFT converged a saddle. On the way in between the inhibitors, the potential found no hump that lay above both its own top of the reaction and a level 1.1 eV under the gas.", "doubts": ["Some of these results are doubtful; see the notes after them."], "values": [{"quantity": "energy of the saddle, from the layer and the gas apart", "eV": {"r²SCAN+rVV10": -3.07, "optB88-vdW": -2.61, "rev-vdW-DF2": -2.62}, "agreement": "The slab's 3 methods with dispersion agree on the sign, and span 0.46 eV, or 15% of r²SCAN+rVV10's value."}, {"quantity": "barrier, from the bound precursor to the saddle", "eV": {"r²SCAN+rVV10": 0.03, "optB88-vdW": 0.04, "rev-vdW-DF2": 0.01}, "agreement": "The slab's 3 methods with dispersion span 0.03 eV."}, {"quantity": "that top less the same reaction's on the clean face, each from its own reactants apart, in its own cell and at its own best site, which needn't be the same one", "eV": {"r²SCAN+rVV10": -0.25, "optB88-vdW": -0.36, "rev-vdW-DF2": -0.3}, "agreement": "The slab's 3 methods with dispersion agree on the sign, and span 0.11 eV, or 44% of r²SCAN+rVV10's value."}, {"quantity": "reaction energy with all the products on the surface, from the layer and the gas apart", "eV": {"r²SCAN+rVV10": -3.63, "optB88-vdW": -3.08, "rev-vdW-DF2": -3.11}, "agreement": "The slab's 3 methods with dispersion agree on the sign, and span 0.55 eV, or 15% of r²SCAN+rVV10's value."}], "states": [{"state": "the reaction's top", "energy_eV": -3.07, "lengths_Å": {"Hf133–Cl137": 3.06, "Hf133–Ru100": 2.61, "Cl137–Ru92": 4.52}, "height_of_its_Hf_above_the_undisturbed_layer's_highest_heavy_atom_Å": -0.6, "bonded_neighbours_Å": {"Ru92": "9 Ru at 2.54 to 2.74", "Ru100": "9 Ru at 2.51 to 2.75, Hf133 2.61", "Hf133": "N122 2.18, Cl136 2.40, Cl135 2.46, Cl134 2.57, Cl137 3.06, Ru100 2.61, Ru95 3.04, Ru91 3.30", "Cl137": "Ru96 2.48, Ru80 2.58, Hf133 3.06"}, "bader_charges_e": {"Ru92": -0.04, "Ru100": -0.29, "Hf133": 2.22, "Cl137": -0.58}, "work_function_eV": 4.44, "dipole_e_Å": 0.6}, {"state": "the products on the surface", "energy_eV": -3.63, "lengths_Å": {"Hf133–Cl137": 4.09, "Hf133–Ru100": 2.53, "Cl137–Ru92": 6.93}, "height_of_its_Hf_above_the_undisturbed_layer's_highest_heavy_atom_Å": -0.7, "bonded_neighbours_Å": {"Ru92": "9 Ru at 2.54 to 2.76", "Ru100": "Hf133 2.53, 9 Ru at 2.55 to 2.80", "Hf133": "N122 2.25, Cl135 2.37, Cl136 2.49, Cl134 2.55, Ru100 2.53, Ru95 3.03, Ru91 3.04", "Cl137": "Ru84 2.45, Ru79 2.49, Ru80 2.58"}, "bader_charges_e": {"Ru92": -0.03, "Ru100": -0.36, "Hf133": 2.11, "Cl137": -0.52}, "work_function_eV": 4.19, "dipole_e_Å": 0.82}], "notes_on_the_results": {"doubts": ["Its product is a lower form that another search met, perhaps at another place, and no path to that form was searched."]}}, {"sort": "the reaction of a pose as DFT relaxed it", "equation": "HfCl₄ → its products* (Hf–Cl parted)", "outcome": "A pose that the learned potential had reached from the gas, with springs keeping the precursor whole, reacted as DFT relaxed it. No barrier before that pose was searched for.", "values": [{"quantity": "reaction energy with all the products on the surface, from the layer and the gas apart", "eV": {"r²SCAN+rVV10": -3.63, "optB88-vdW": -3.08, "rev-vdW-DF2": -3.11}, "agreement": "The slab's 3 methods with dispersion agree on the sign, and span 0.55 eV, or 15% of r²SCAN+rVV10's value."}], "states": [{"state": "the products on the surface", "energy_eV": -3.63, "height_of_its_Hf_above_the_undisturbed_layer's_highest_heavy_atom_Å": -0.7, "bonded_neighbours_Å": {"Hf133": "N122 2.25, Cl135 2.37, Cl136 2.49, Cl134 2.55, Ru100 2.53, Ru95 3.03, Ru91 3.04"}, "bader_charges_e": {"Hf133": 2.11}, "work_function_eV": 4.19, "dipole_e_Å": 0.82}], "positions_Å": {"the products on the surface": "Ru79 -2.73 12.45 12.29; Ru80 -5.37 12.46 12.31; Ru84 -4.03 14.78 12.30; Ru91 -5.44 7.73 12.35; Ru95 -2.73 7.77 12.37; Ru96 -6.74 10.15 12.38; Ru100 -4.01 10.14 12.26; N122 -2.71 7.47 14.55; Hf133 -4.10 9.25 14.62; Cl134 -6.29 10.52 14.87; Cl135 -2.73 10.44 16.14; Cl136 -5.72 7.37 14.81; Cl137 -3.94 13.32 14.28"}}], "not_searched": ["No further reaction was searched, since in the learned potential the precursor reacts freely with the face itself."], "rates": {"celsius": [150, 250, 350], "gas_pressure_Pa": 10, "log10_collisions_with_a_site_per_second": [4.2, 4.1, 4.1], "the_whole_molecule": {"vibrations": "estimated", "entropy_of_adsorption_J_per_mol_K_at_250_C_and_1_bar": -186, "desorption": {"log10_prefactor_per_second_at_250_C": 17.6, "arrhenius_activation_energy_eV_at_250_C": {"r²SCAN+rVV10": 3.03, "rev-vdW-DF2": 2.57, "optB88-vdW": 2.58}, "log10_rate_constant_per_second": {"r²SCAN+rVV10": [-18.6, -11.6, -7.0], "rev-vdW-DF2": [-13.0, -7.1, -3.2], "optB88-vdW": [-13.2, -7.3, -3.3], "spread": [5.6, 4.5, 3.8]}}, "log10_share_of_sites_taken_if_it_did_not_react": {"r²SCAN+rVV10": [0.0, 0.0, 0.0], "rev-vdW-DF2": [0.0, 0.0, 0.0], "optB88-vdW": [0.0, 0.0, 0.0], "spread": [0.0, 0.0, 0.0]}}, "reactions": [{"equation": "HfCl₄ → HfCl₃* + Cl*", "vibrations": "from the clean face and estimated", "over_its_transition_state_from_the_bound_molecule": {"log10_prefactor_per_second_at_250_C": 13.1, "log10_rate_constant_per_second": {"r²SCAN+rVV10": [12.3, 12.4, 12.5], "rev-vdW-DF2": [12.5, 12.6, 12.7], "optB88-vdW": [12.1, 12.3, 12.5], "spread": [0.4, 0.3, 0.2]}}, "log10_rate_per_site_per_second_if_it_were_the_only_reaction": {"r²SCAN+rVV10": [4.2, 4.1, 3.9], "rev-vdW-DF2": [4.1, 4.0, 3.8], "optB88-vdW": [4.1, 3.9, 3.6], "spread": [0.1, 0.2, 0.3]}}, {"equation": "HfCl₄ → its products* (Hf–Cl parted)", "note": "No barrier was found on the path to its product, so its rate is an upper limit.", "vibrations": "estimated", "log10_chance_that_a_colliding_molecule_reacts_before_it_leaves": {"r²SCAN+rVV10": [0.0, 0.0, 0.0], "rev-vdW-DF2": [0.0, 0.0, 0.0], "optB88-vdW": [0.0, 0.0, 0.0], "spread": [0.0, 0.0, 0.0]}, "log10_rate_per_site_per_second_if_it_were_the_only_reaction": {"r²SCAN+rVV10": [4.2, 4.1, 4.1], "rev-vdW-DF2": [4.2, 4.1, 4.1], "optB88-vdW": [4.2, 4.1, 4.1], "spread": [0.0, 0.0, 0.0]}}]}}, "run_times": ["annealing of the layer with the learned potential PET-MAD and D3(BJ), 2 runs (132 to 148 atoms): 364 to 415 s each on 16 vCPUs (AMD EPYC).", "search for the precursor's poses on the layer with the learned potential PET-MAD and D3(BJ), 2 runs (137 to 153 atoms): 635 to 933 s each on 16 vCPUs (AMD EPYC).", "search for the precursor's reaction in the layer with the learned potential PET-MAD and D3(BJ), 2 runs (137 to 153 atoms): 2,642 to 4,300 s each on 16 vCPUs (AMD EPYC).", "r²SCAN+rVV10 relaxation of a molecule in the DFT code, with the learned potential PET-MAD choosing the steps (5 atoms): 25 s on 8 vCPUs (AMD EPYC).", "r²SCAN+rVV10 single point of a molecule in the DFT code, with a search for lower electronic states (5 atoms): 30 s on 8 vCPUs (AMD EPYC).", "r²SCAN+rVV10 relaxation, with the learned potential PET-MAD choosing the steps, 12 runs (132 to 153 atoms): 109 to 1,543 s each on 16 vCPUs (AMD EPYC, Intel Xeon).", "anneals by molecular dynamics, and relaxations with a learned potential, and not DFT, 5 runs (137 to 153 atoms): 146 to 245 s each on one shared H100.", "r²SCAN+rVV10 single point, with a search for lower electronic states, 11 runs (132 to 153 atoms): 1,398 to 3,456 s each on 16 vCPUs (AMD EPYC, Intel Xeon).", "r²SCAN+rVV10 held relaxation, with the learned potential PET-MAD choosing the steps (153 atoms): 767 s on 16 vCPUs (Intel Xeon).", "r²SCAN+rVV10 search for a saddle in the DFT code, with the learned potential PET-MAD choosing the steps, 3 runs (137 to 153 atoms): 541 to 3,360 s each on 16 vCPUs (AMD EPYC, Intel Xeon).", "rev-vdW-DF2 single point, with a search for lower electronic states, 11 runs (132 to 153 atoms): 559 to 4,013 s each on 16 vCPUs (AMD EPYC, Intel Xeon).", "optB88-vdW single point, with a search for lower electronic states, 11 runs (132 to 153 atoms): 625 to 4,096 s each on 16 vCPUs (AMD EPYC, Intel Xeon).", "rev-vdW-DF2 single point of a molecule in the DFT code, with a search for lower electronic states (5 atoms): 24 s on 8 vCPUs (AMD EPYC).", "optB88-vdW single point of a molecule in the DFT code, with a search for lower electronic states (5 atoms): 24 s on 8 vCPUs (AMD EPYC)."]}